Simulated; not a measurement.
{"formula": "MgPdBi", "space_group": "F-43m", "property": "electron–phonon coupling and superconductivity", "method": {"name": "Harmonic phonons and their coupling to the electrons by linear response in PBEsol, with spin–orbit coupling, and then the isotropic Eliashberg equations, with an assumed μ* of 0.13, the conventional value (arXiv:cond-mat/9604124), which we take at the phonons' root mean square energy", "program": "dft", "known_error": "In our tests on 11 heavy superconductors it gave 0.4 to 3.4 times the measured transition temperatures, and typically 0.8 times."}, "notes": ["The mesh of phonons stands for a supercell 14 Å wide. The electrons' smearing of 0.4 eV, with which the phonons were calculated, can hide a weak charge-density wave. For the sums over the Fermi surface, the phonons and their coupling were interpolated onto a much denser mesh.", "A transition temperature of zero means that none was found down to 0.1 K.", "It's in PBEsol since we don't run r²SCAN's linear response with spin–orbit coupling."], "caution": "Some of these results are doubtful; see the notes after them.", "structure": {"cell": {"a": 6.461}, "sites": [["Mg", "4a", 0, 0, 0], ["Pd", "4c", 0.25, 0.25, 0.25], ["Bi", "4b", 0.5, 0.5, 0.5]], "relaxed_in": "r²SCAN", "starting_structure": "a calculated one, made by putting other elements into a structure from the Materials Project or the Crystallography Open Database and relaxing it with the learned potential PET-OMat"}, "values": {"electron_phonon_coupling_lambda": 0.31, "lambda_by_the_element_that_moves": {"Mg": 0.06, "Pd": 0.11, "Bi": 0.15}, "three_lowest_branches_share_of_lambda_percent": 55, "most_strongly_coupled_share_of_the_zone_that_gives_half_of_lambda_percent": 40, "superconducting_temperature_K": 0.0, "superconducting_temperature_at_other_mu_star_K": {"0.10": 0, "0.16": 0}, "superconducting_temperature_anisotropic_K": 0.0, "sommerfeld_coefficient_with_phonon_enhancement_mJ_per_K2_per_mol_of_formula_units": 3.3, "states_of_both_spins_at_fermi_level_per_eV_per_atom": 0.36, "plasma_energy_eV": 5.1, "root_mean_square_fermi_speed_1e6_m_per_s": 0.78, "coupling_weighted_logarithmic_mean_phonon_energy_meV": 11, "coupling_weighted_root_mean_square_phonon_energy_meV": 14, "lambda_times_mean_square_phonon_energy_meV2": 62, "phonon_energy_below_which_half_of_lambda_lies_meV": 11, "highest_phonon_energy_meV": 26}, "ground_state": {"method": "r²SCAN", "program": "dft", "energy_above_hull_meV_per_atom": 0, "magnetic_order": "none"}, "notes_on_the_results": {"notes": ["The values aren't for the structure given, but for the one to which it relaxes again in PBEsol without spin–orbit coupling, where its volume is 1.4% smaller.", "With an eighth of the points on the mesh for the Fermi surface, λ comes out within 1%. The full mesh's density of states is within 3% of the converged one. The phonons' own mesh wasn't refined. The phonons were calculated directly at none of the wavevectors that would double the primitive cell, so an instability there could be missed."]}, "run_times": {"this_property": ["PBEsol single point (3 atoms, 5×5×5 k-mesh): 4 s on 4 vCPUs (Intel Xeon).", "PBEsol relaxation, 2 runs (3 atoms, 4 steps): 6 s (8×8×8 k-mesh) and 13 s (15×15×15 k-mesh) on 4 vCPUs (Intel Xeon).", "PBEsol+SOC DFPT electron–phonon coupling with its ground state, Boltzmann resistivity and Eliashberg equations (3 atoms, 9×9×9 k-mesh, 3×3×3 q-mesh, 26×26×26 fine k- and q-mesh): 7.6 min on 60 vCPUs (Intel Xeon).", "Together these used 7.7 vCPU-hours."]}}